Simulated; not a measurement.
{"formula": "CoVSe4", "space_group": "Pmn2_1", "property": "band gap", "method": {"name": "HSE06, without phonons or spin–orbit coupling", "program": "dft", "known_error": "In our tests HSE06 left no gap in two magnets that are measured to have one of about 1 eV or more."}, "notes": ["The calculation keeps the crystal's symmetry, so it could miss a gap that needs orbitals or charges to order, or atoms to pair.", "The remaining notes are on the crystal's structure and ground state.", "Without a U, r²SCAN+rVV10 can turn an insulating sulfide or selenide with moments into a metal, as r²SCAN did GaV₄S₈ in our tests, though most such metals had no gap in HSE06 either.", "r²SCAN+rVV10 can give a metal moments that are too large, or that the real one lacks, and can choose the wrong order."], "caution": "Some of these results are doubtful; see the notes after them.", "structure": {"cell": {"a": 3.372, "b": 11.495, "c": 12.006}, "sites": [["Co", "2a", 0, 0.0356, 0], ["Co", "2a", 0, 0.2393, 0.4964], ["V", "2a", 0, 0.5536, 0.0024], ["V", "2a", 0, 0.7564, 0.4962], ["Se", "2a", 0, 0.0599, 0.3982], ["Se", "2a", 0, 0.1818, 0.8616], ["Se", "2a", 0, 0.357, 0.1092], ["Se", "2a", 0, 0.3847, 0.6368], ["Se", "2a", 0, 0.5596, 0.3914], ["Se", "2a", 0, 0.6978, 0.8669], ["Se", "2a", 0, 0.8563, 0.0977], ["Se", "2a", 0, 0.9029, 0.6299]], "relaxed_in": "r²SCAN+rVV10", "starting_structure": "a guess, made by putting other elements into a known structure and scaling its cell"}, "values": {"band_gap_eV": 0.0, "sizes_of_the_largest_moments_within_atomic_spheres_μB": {"V": 1.08, "Co": 0.13, "Se": 0.12}}, "ground_state": {"method": "r²SCAN+rVV10", "program": "dft", "energy_above_hull_meV_per_atom": 21, "band_gap_eV": 0.0, "magnetic_order": "ferromagnetic", "kind_of_order_is_decided_in_this_method": false}, "notes_on_the_results": {"notes": ["Neither spin has a gap at the Fermi level in HSE06.", "HSE06's state is the lower of two that were found with the d or f orbitals filled differently, by 5 meV per atom.", "HSE06's run for the gap ends with other moments than the ground state's: the net moment per formula unit goes from 0.36 to 0.79 μB.", "The remaining notes are on the crystal's structure and ground state.", "The magnetic order is undecided, since the lowest states are too close to rank with confidence."]}, "run_times": {"this_property": ["HSE06 single point with band energies (24 atoms, 32 k-points, bands at 6 k-points, spin-polarised): 73 min on 32 vCPUs (Intel Xeon).", "PBEsol+U single point, 7 runs (24 atoms, 6 k-points, spin-polarised): 29 to 43 s each on 4 vCPUs (Intel Xeon), summing to 4.7 min.", "PBEsol+U search for the lowest filling of the orbitals (24 atoms, 6 k-points, spin-polarised, light settings): 14 min on 16 vCPUs (Intel Xeon).", "HSE06 single point with band energies (24 atoms, 32 k-points, bands at 6 k-points, spin-polarised): 7.1 min on 32 vCPUs (Intel Xeon).", "Together these used 47 vCPU-hours."]}}